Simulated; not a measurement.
{"formula": "Zr4Ni7Ge6", "space_group": "Im-3m", "property": "electric field gradients and quadrupole couplings", "method": {"name": "r²SCAN", "program": "our DFT code", "known_error": "In our tests on 74 crystals, none a known magnet or with a U, 83 quadrupole couplings lay typically 10% from the measured ones, but small ones can be far off, and in four salts with nearly degenerate d orbitals Fe's Mössbauer splittings were mostly 1.6 to 3 times too large."}, "notes": ["The gradients are for atoms at rest. Vzz is the tensor's principal value of largest size. A coupling is the size of eQVzz/h, for the isotope's tabulated quadrupole moment Q (Stone, IAEA, INDC(NDS)-0833, 2021). A site's number counts its element's sites in the structure's order.", "The gradients are those of the magnetic state, whose order, uneven filling of the orbitals or slight distortion can give a site a gradient or an asymmetry that the structure's symmetry forbids. Where it makes a site's atoms differ, the largest is given. An NQR line leaves out the hyperfine field of that order, which would split it."], "caution": "Some of these results are doubtful; see the notes after them.", "values": {"sites": {"Zr": {"Vzz_1e21_V_per_m2": 10.7, "asymmetry": 0.0, "isotope": "91Zr", "quadrupole_coupling_size_MHz": 45.7, "highest_NQR_line_MHz": 13.7}, "Ni1": {"Vzz_1e21_V_per_m2": 0.0}, "Ni2": {"Vzz_1e21_V_per_m2": 0.62, "asymmetry": 0.0, "isotope": "61Ni", "quadrupole_coupling_size_MHz": 2.41, "highest_NQR_line_MHz": 1.21}, "Ge": {"Vzz_1e21_V_per_m2": 7.58, "asymmetry": 0.0, "Vzz_axis": "along ⟨100⟩ (towards a neighbouring Ni)", "isotope": "73Ge", "quadrupole_coupling_size_MHz": 35.9, "highest_NQR_line_MHz": 5.99}}}, "structure": {"cell": {"a": 7.899}, "sites": [["Zr", "8c", 0.25, 0.25, 0.25], ["Ni", "2a", 0, 0, 0], ["Ni", "12d", 0.25, 0, 0.5], ["Ge", "12e", 0.3174, 0, 0]], "relaxed_in": "r²SCAN", "starting_structure": "a guess, made by putting other elements into another crystal's structure, and relaxing or resizing it with learned potentials"}, "ground_state": {"method": "r²SCAN", "program": "our DFT code", "energy_above_hull_meV_per_atom": 60, "magnetic_order": "ferromagnetic"}, "notes_on_the_results": {"notes": ["Among the atoms of Ge, Vzz lies along 3 different directions.", "By Löwdin's projections, Ge's p orbital along the axis of Vzz holds 0.97 electrons, and the two across it 1.11 each on average. These counts move charge from anions to cations, so they compare only between sites with like neighbours, and to about 0.03 electron. In our tests an imbalance of under 0.2 electron followed the gradient poorly.", "The gradient at Ni2 is less sure than the known error says. In our repeats of gradients over 0.3 × 10²¹ V/m² that passed our other checks, our DFT code's and VASP's sizes differed by over a quarter at 17 of 48 sites of Ni and 12 of 44 of Ir, against 4% of all others.", "At Zr and Ni2, a coarser mesh of k-points may change the gradient by up to a quarter, or by 0.04 × 10²¹ V/m² where it is small.", "The remaining notes are on the crystal's structure and ground state.", "DFT often gives a metal weak moments that the real one lacks, so this one's may not be real."]}, "run_times": {"this_property": ["Our DFT code, r²SCAN single point with electric field gradients, 2 runs (17 atoms, spin-polarised): 54 s (8×8×8 k-mesh) and 61 s (10×10×10 k-mesh) on 16 vCPUs (Intel Xeon).", "Our DFT code, r²SCAN single point (17 atoms, 8×8×8 k-mesh, spin-polarised): 52 s on 16 vCPUs (Intel Xeon).", "Together these used 45 vCPU-minutes."]}}